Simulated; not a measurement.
{"formula": "Y3Ru2Ag", "space_group": "P4/mmm", "property": "orbital make-up of the electronic states", "method": {"name": "r²SCAN, with Löwdin's projections of the states", "program": "our DFT code", "known_error": "In our tests on 61 crystals, our DFT code and VASP agreed within 0.05 eV on a centre and 1 point on a share nine times in ten, but another choice of orbitals often changes a share by 10 to 60% of itself, and typically moves a centre by 0.1 eV, or by 0.3 for an early metal's d and 0.7 for a metal's p."}, "notes": ["Our DFT code projects the states on free atoms' orbitals, made orthogonal by Löwdin's method, and our own script averages over energy, so counts and shares are approximate.", "A shell's centre is the mean energy of the middle 80% of its filled states, over all its element's atoms, and its marks are the means around their 10% and 90% points. Its count includes its share of the bonds, so a formally empty shell has one too.", "Energies are from the Fermi level, and states are counted down to −12 eV, or −17 for Y 4d. A shell may have gaps between its marks, so its centre is a mean and needn't be a level. Weight in a distant band can pull a mark far out, and the centre too.", "Densities of states are of both spins, and are converged to about 5%, except beside narrow peaks and in dips. Those at the Fermi level are averaged over about 0.1 eV, so beside a steep edge they take in its tail.", "The rest of the states lies in shells that aren't named, such as most elements' outer s, or in no orbital, as between the atoms. Most metals' empty p shells aren't projected on, so their neighbours' counts and shares take in part of that weight.", "The d shell of Y is wide enough to take in part of the neighbours' states, so its weight in the filled states and at the Fermi level can be too high."], "values": {"filled_shells": {"Y 4d": {"electrons_per_atom": 2.1, "centre_eV": -1.87, "lower_mark_eV": -3.6, "upper_mark_eV": -0.5}, "Ru 4d": {"electrons_per_atom": 7.5, "centre_eV": -1.62, "lower_mark_eV": -2.7, "upper_mark_eV": -0.7}, "Ag 4d": {"electrons_per_atom": 9.8, "centre_eV": -5.21, "lower_mark_eV": -5.5, "upper_mark_eV": -4.7}}, "states_at_the_fermi_level_per_eV_per_atom": 0.46, "mean_states_per_eV_per_atom_in_ranges_from_the_fermi_level": {"−1.5 to 0 eV": 1.13, "−0.3 to 0 eV": 0.49, "0 to 0.3 eV": 0.38, "0 to 1.5 eV": 0.51}, "shares_at_the_fermi_level_percent": {"Y 4d": 44, "Ru 4d": 29, "Ag 4d": 1, "the rest": 25}, "states_at_the_fermi_level_per_eV_per_atom_of_its_element": {"Y 4d": 0.41, "Ru 4d": 0.4, "Ag 4d": 0.04}}, "structure": {"cell": {"a": 3.417, "c": 10.797}, "sites": [["Y", "1a", 0, 0, 0], ["Y", "2g", 0, 0, 0.3099], ["Ru", "2h", 0.5, 0.5, 0.1628], ["Ag", "1d", 0.5, 0.5, 0.5]], "relaxed_in": "r²SCAN", "starting_structure": "a calculated one from the Alexandria database"}, "ground_state": {"method": "r²SCAN", "program": "our DFT code", "energy_above_hull_meV_per_atom": 0, "magnetic_order": "none"}, "notes_on_the_results": {"notes": ["Within 1.5 eV of the Fermi level the density of states, per eV and atom and averaged over about 0.1 eV, is highest (1.84) at −1.20 eV. It stays above half of that from −2.83 to −0.58 eV, which reaches beyond those 1.5 eV. Within 1.5 eV of the Fermi level it is lowest (0.37) at +0.20 eV."]}, "run_times": {"this_property": ["Our DFT code, r²SCAN single point with density of states (6 atoms, 400 k-points, 2,166-point k-mesh for the density of states): 37 s on 4 vCPUs (AMD EPYC)."]}}